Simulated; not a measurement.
{"formula": "MnPdCu14", "space_group": "Amm2", "property": "relaxed structure and formation energy", "method": {"name": "r²SCAN", "program": "dft", "known_error": "On magnetic metals in our tests, it missed measured formation enthalpies by 0.08 eV per atom and volumes by 2% on average. Its competing phases and elements may have used any of our builds. Put on one zero, their energies agreed within 0.13 meV per atom in nine of ten, but about one magnetic run in fifty ended in another state."}, "notes": ["A learned potential took the relaxation's first steps, and DFT finished it. No distortion of lower symmetry was looked for, except any that an order of spins or orbitals brings, so the crystal may be unstable against one.", "The hull is built from a list of measured and predicted phases of these elements, in the same method. Most of those were relaxed by a learned potential and then loosely by DFT, which in a few left the potential's cell as it was.", "In our tests the cohesive energies of 22 transition metals missed by 0.4 eV per atom on average, and a compound carries its elements' errors in proportion.", "The states at the Fermi level are averaged over about 0.1 eV.", "A label such as Cu1 counts that element's sites, in the structure's order.", "The formation energy is relative to antiferromagnetic δ-Mn (lower in r²SCAN than its usual form), fcc Pd (ferromagnetic in r²SCAN, unlike the real metal; the moments lower that metal by about 10 meV per Pd atom) and fcc Cu.", "Our list of phases has no other structure of this formula, so none was compared.", "r²SCAN can give a metal moments that are too large, or that the real one lacks, and can choose the wrong order."], "structure": {"cell": {"a": 8.4, "b": 5.119, "c": 8.875}, "sites": [["Mn", "2a", 0, 0, 0], ["Pd", "2a", 0, 0, 0.4989], ["Cu", "2b", 0.5, 0, 0.1635], ["Cu", "2b", 0.5, 0, 0.6641], ["Cu", "4c", 0.2525, 0, 0.8285], ["Cu", "4c", 0.2534, 0, 0.3275], ["Cu", "4d", 0, 0.2487, 0.7484], ["Cu", "4e", 0.5, 0.2497, 0.912], ["Cu", "8f", 0.2583, 0.2493, 0.0804]], "relaxed_in": "r²SCAN", "before_relaxation": {"source": "a calculated one from the Alexandria database", "space_group": "Amm2", "cell": {"a": 8.458, "b": 5.19, "c": 9.019}, "sites": [["Mn", "2a", 0, 0, 0], ["Pd", "2a", 0, 0, 0.499], ["Cu", "2b", 0.5, 0, 0.1651], ["Cu", "2b", 0.5, 0, 0.6659], ["Cu", "4c", 0.2525, 0, 0.8305], ["Cu", "4c", 0.2542, 0, 0.329], ["Cu", "4d", 0, 0.2491, 0.7486], ["Cu", "4e", 0.5, 0.2495, 0.9142], ["Cu", "8f", 0.2571, 0.2483, 0.0818]]}}, "values": {"formation_energy_eV_per_atom": -0.023, "energy_above_hull_meV_per_atom": 46, "cohesive_energy_eV_per_atom": 3.89, "band_gap_eV": 0.0, "states_at_fermi_level_per_eV_per_atom": 0.28, "unenhanced_sommerfeld_coefficient_mJ_per_K2_per_mol_of_atoms": 0.66, "density_g_per_cm3": 9.15, "volume_Å3_per_atom": 11.92, "magnetic_order": "antiferromagnetic", "kind_of_order_is_decided_in_this_method": true, "net_moment_μB_per_formula_unit": 0.0, "dimensions_of_bonding": 3, "is_polar": true, "nearest_neighbours_Å": {"Cu–Cu": 2.51, "Mn–Cu": 2.55, "Pd–Cu": 2.55}, "neighbours": {"Mn": "10 Cu at 2.55 to 2.62 Å and 2 Pd at 2.56 Å [anticuboctahedron]", "Pd": "10 Cu (2 at 2.55, 2 at 2.57 and 6 at 2.62 Å) and 2 Mn at 2.56 Å [anticuboctahedron]", "Cu1, Cu2 and Cu6": "12 Cu at 2.51 to 2.58 Å [anticuboctahedron]", "Cu3": "11 Cu at 2.54 to 2.57 Å and 1 Mn at 2.61 Å [cuboctahedron]", "Cu4": "11 Cu at 2.53 to 2.59 Å and 1 Pd at 2.62 Å [cuboctahedron]", "Cu5": "8 Cu at 2.55 to 2.63 Å, 2 Mn at 2.55 and 2.57 Å and 2 Pd at 2.55 and 2.57 Å [anticuboctahedron]", "Cu7": "10 Cu at 2.51 to 2.63 Å, 1 Mn at 2.62 Å and 1 Pd at 2.62 Å [cuboctahedron]"}, "lowest_mixture_of_other_formulas": [{"formula": "Cu", "share_of_atoms": 0.875}, {"formula": "MnPd", "space_group": "P4/mmm", "share_of_atoms": 0.125, "formation_energy_eV_per_atom": -0.544, "structure_is_from": "the Materials Project"}], "energy_above_that_mixture_meV_per_atom": 46}, "run_times": {"relaxation_and_ground_state": ["The learned potential PET-OMat, first guess at the structure, which DFT may not use (16 atoms): 7 s on 4 vCPUs (AMD EPYC).", "r²SCAN single point (16 atoms, 48 k-points, spin-polarised): 33 s on 4 vCPUs (Intel Xeon).", "r²SCAN single point, 8 runs (spin-polarised): from 28 s (16 atoms, 256 k-points, light settings) to 7.2 min (32 atoms, 576 k-points) on 16 vCPUs (Intel Xeon), summing to 18 min.", "r²SCAN relaxation, 3 runs (spin-polarised): from 73 s (16 atoms, 180 k-points, 5 steps) to 7.4 min (32 atoms, 576 k-points, 4 steps) on 16 vCPUs (Intel Xeon), summing to 12 min.", "r²SCAN single point with band energies (32 atoms, 576 k-points, bands at 142 k-points, spin-polarised): 7.1 min on 16 vCPUs (Intel Xeon).", "Together these used 9.8 vCPU-hours."]}}